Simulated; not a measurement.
{"formula": "Rb2CuScCl6", "space_group": "Fm-3m", "property": "relaxed structure and formation energy", "method": {"name": "r²SCAN+rVV10", "program": "dft"}, "notes": ["A learned potential took the relaxation's first steps, and DFT finished it. No distortion of lower symmetry was looked for, except any that an order of spins or orbitals brings, so the crystal may be unstable against one.", "The hull is built from a list of measured and predicted phases of these elements, in the same method. Most of those were relaxed by a learned potential and then loosely by DFT, which in a few left the potential's cell as it was.", "In our tests the cohesive energies of 22 transition metals missed by 0.4 eV per atom on average, and a compound carries its elements' errors in proportion.", "The formation energy is relative to bcc Rb, fcc Cu, hcp Sc (ferromagnetic in r²SCAN+rVV10, unlike the real metal; the moments lower that metal by about 40 meV per Sc atom) and Cl₂ molecules.", "Our list of phases has no other structure of this formula, so none was compared.", "The relaxed crystal is itself among the listed phases, one from the Materials Project.", "r²SCAN binds monovalent Cu in halides too weakly against divalent Cu and the metal, by 0.3 to 0.5 eV for each Cu atom in our tests against measurement. So it makes the real CuCl, CuBr and CuI unstable, and halides with less Cu too stable.", "r²SCAN+rVV10 puts Cu's and Ag's filled d levels too high, so such a compound's gap is typically 1 to 2 eV too narrow, and can close."], "values": {"formation_energy_eV_per_atom": -2.094, "energy_above_hull_meV_per_atom": 16, "cohesive_energy_eV_per_atom": 3.88, "band_gap_eV": 2.07, "gap_is_direct": false, "least_direct_gap_eV": 2.1, "density_g_per_cm3": 3.31, "volume_Å3_per_atom": 24.68, "magnetic_order": "none", "dimensions_of_bonding": 3, "is_polar": false, "nearest_neighbours_Å": {"Sc–Cl": 2.48, "Cu–Cl": 2.5, "Rb–Cl": 3.52}, "neighbours": {"Rb": "12 Cl at 3.52 Å [RbCl₁₂ cuboctahedron]", "Cu": "6 Cl at 2.50 Å [CuCl₆ octahedron]", "Sc": "6 Cl at 2.48 Å [ScCl₆ octahedron]", "Cl": "1 Sc at 2.48 Å, 1 Cu at 2.50 Å (Sc–Cl–Cu 180°) and 4 Rb at 3.52 Å"}, "lowest_mixture_of_other_formulas": [{"formula": "Rb3Sc2Cl9", "space_group": "R-3c", "share_of_atoms": 0.467, "formation_energy_eV_per_atom": -2.495, "structure_is_by_analogy": true}, {"formula": "Rb3ScCl6", "space_group": "P2_1/c", "share_of_atoms": 0.333, "formation_energy_eV_per_atom": -2.457, "structure_is_by_analogy": true}, {"formula": "Cu3Cl4", "space_group": "I-42m", "share_of_atoms": 0.175, "formation_energy_eV_per_atom": -0.725, "structure_is_from": "OQMD"}, {"formula": "Cu", "share_of_atoms": 0.025}], "energy_above_that_mixture_meV_per_atom": 16}, "structure": {"cell": {"a": 9.957}, "sites": [["Rb", "8c", 0.25, 0.25, 0.25], ["Cu", "4a", 0, 0, 0], ["Sc", "4b", 0.5, 0.5, 0.5], ["Cl", "24e", 0.2506, 0, 0]], "relaxed_in": "r²SCAN+rVV10", "before_relaxation": {"source": "a calculated one from the Open Quantum Materials Database", "space_group": "Fm-3m", "cell": {"a": 10.051}, "sites": [["Rb", "8c", 0.25, 0.25, 0.25], ["Cu", "4a", 0, 0, 0], ["Sc", "4b", 0.5, 0.5, 0.5], ["Cl", "24e", 0.2516, 0, 0]]}}, "notes_on_the_results": {"notes": ["Through its 6 Cl, Cu shares corners with 6 Sc. Through its 6 Cl, Sc shares corners with 6 Cu. That count leaves out Rb.", "No moments survive from a start with parallel spins.", "The band gap is indirect, from L to Γ. The least direct gap lies at L."], "on_the_method": {"known_error": "On compounds with a large volume per atom in our tests, it missed measured formation enthalpies by 0.06 eV per atom and volumes by 1.7% on average. Its competing phases and elements may have used any of our builds. Put on one zero, their energies agreed within 0.13 meV per atom in nine of ten, but about one magnetic run in fifty ended in another state."}}, "run_times": {"relaxation_and_ground_state": ["The learned potential PET-MAD, first guess at the structure, which DFT may not use (10 atoms): 16 s on 4 vCPUs (AMD EPYC).", "r²SCAN+rVV10 single point, 2 runs (10 atoms): 8 s (4×4×4 k-mesh, spin-polarised) and 9 s (6×6×6 k-mesh) on 4 vCPUs (Intel Xeon).", "r²SCAN+rVV10 relaxation (10 atoms, 4×4×4 k-mesh, 5 steps): 12 s on 4 vCPUs (Intel Xeon).", "r²SCAN+rVV10 single point with band energies, 2 runs (10 atoms, 4×4×4 k-mesh): 9 s (bands at 5 k-points) and 28 s (bands at 20 k-points) on 4 vCPUs (Intel Xeon).", "Together these used 5.5 vCPU-minutes."]}}